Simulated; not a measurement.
{"formula": "Ca8N4Se", "space_group": "F-43m", "property": "large polarons", "method": {"name": "r²SCAN, by Fröhlich's model and Feynman's solution of it, from the band masses, the Born charges and the vibrations at Γ", "program": "dft", "known_error": "In our tests on six simple semiconductors and halides, the electrons' coupling lay within 20% of the value that follows from measurements in five (listed by Devreese, arXiv:cond-mat/0004497) and was half of it in CuCl (whose measured phonon we took from memory), and holes, edges of d or f bands and compounds of Pb, Bi or Po weren't tested."}, "notes": ["Spin–orbit coupling is left out. Where an edge is made of the levels of Se, other than s levels, it can change that carrier's mass severalfold, and the other values change with the mass.", "Masses are in electron masses, at the polar phonons' energy from each band edge, and α is the Fröhlich coupling. The model leaves out short-range forces, which can trap a carrier whatever its α.", "Here k is in the reciprocal vectors of the cell that is given."], "caution": "Some of these results are doubtful; see the notes after them.", "values": {"electron_frohlich_coupling": 1.32, "electron_polaron_binding_meV": 60, "electron_polaron_mass_m_e": 1.9, "hole_frohlich_coupling": 2.02, "hole_polaron_binding_meV": 92, "hole_polaron_mass_m_e": 5.1, "mean_longitudinal_polar_phonon_meV": 44}, "structure": {"cell": {"a": 10.618}, "sites": [["Ca", "16e", 0.1467, 0.1467, 0.1467], ["Ca", "16e", 0.6078, 0.6078, 0.6078], ["N", "16e", 0.3759, 0.3759, 0.3759], ["Se", "4a", 0, 0, 0]], "relaxed_in": "r²SCAN", "starting_structure": "a calculated one from the Alexandria database"}, "ground_state": {"method": "r²SCAN", "program": "dft", "energy_above_hull_meV_per_atom": 82, "magnetic_order": "none"}, "notes_on_the_results": {"notes": ["ε∞ is 7.85 and ε₀ is 15.5, and 1/ε∞ − 1/ε₀, as a mean over directions, is 0.0629. The longitudinal polar modes that screen most lie between 12 and 57 meV. One mean stands for them only roughly.", "Electrons, at L: the conductivity mass is 1.5, and α uses ⟨√m⟩² = 1.4. Summed over the polar modes, α is 1.32, and with a mean phonon of 44 meV the length √(ħ/2mω) is 7.9 Å. The polaron is bound by 59.9 meV, and its mass is 1.9. Another valley at a point near k = (0.7, 0, 0), 0.12 eV further from the gap, is left out.", "Holes, at L: the conductivity mass is 2.4, and α uses ⟨√m⟩² = 3.2. Summed over the polar modes, α is 2.02, and with a mean phonon of 44 meV the length √(ħ/2mω) is 5.2 Å. The polaron is bound by 92.1 meV, and its mass is 5.1. With the band's anisotropy, the coupling adds to the polaron's mass, to first order, as α = 3.79 would in a round band. By direction and band, the masses run from about 0.47 to 17 or more, so one mass stands for them only roughly. So heavy a carrier, with so short a length, may really be a small polaron, which this model doesn't describe.", "Each band within 0.12 eV of an edge is calculated out to 0.4 Å⁻¹ from it, and interpolated smoothly between the calculated directions. The conductivity mass is from the carriers' mean squared speed in those bands, by Boltzmann's weights. Their kT is set to two fifths of the phonons' energy, so that a parabolic band's current would be carried at that energy.", "For the coupling and the range of masses, a band is taken as a parabola in each direction, which understates α and the polaron's mass where it flattens further out. Where it doesn't reach the phonons' energy, the parabola is fitted where it comes nearest to that, and is rough. In the coupling, a split-off band counts by its Boltzmann factor at 300 K, or is left out if it's over 0.04 eV away and flat in some direction. A polaron's mass is the conductivity mass times the factor that Feynman's whole solution gives for the ellipsoid that best fits its band.", "With so narrow a calculated gap, ε∞ and a light band's mass can be far off, and the polarons' values with them.", "The remaining notes are on the crystal's structure and ground state.", "At its size, the gap in r²SCAN is typically 20 to 40% too narrow, by our tests, and can be under half the real one."]}, "run_times": {"this_property": ["r²SCAN DFPT Γ-point phonons, permittivity and Born charges with their ground state (13 atoms, 4×4×4 k-mesh, further k-points of its own for the field's response): 37 s on 16 vCPUs (Intel Xeon).", "r²SCAN single point with band energies, 7 runs (13 atoms, 3×3×3 k-mesh): from 8 s (bands at 6 k-points) to 18 s (bands at 35 k-points) on 4 vCPUs (Intel Xeon), summing to 81 s.", "r²SCAN single point with band energies, 5 runs (13 atoms, 3×3×3 k-mesh): from 9 s (bands at 15 k-points) to 56 s (bands at 169 k-points) on 4 vCPUs (Intel Xeon), summing to 2.0 min.", "Together these used 23 vCPU-minutes."]}}